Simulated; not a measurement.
{"formula": "MgPTe3", "space_group": "R-3", "property": "spin–orbit splittings at the band edges", "method": {"name": "r²SCAN with spin–orbit coupling", "program": "dft", "known_error": "In our tests on 11 semiconductors with no atom heavier than tellurium, r²SCAN's split-off energies were typically 5% under the measured ones (in Carrier and Wei, arXiv:cond-mat/0403409), while its gaps are usually too narrow, and its spin splittings have had only one test against measurement (Sakano et al., arXiv:1205.3005)."}, "notes": ["The bands, and so the gap, were made self-consistent with spin–orbit coupling, with no atom moved.", "The crystal has an inversion, which with time reversal keeps every level twofold, so no band's spins are split.", "Coordinates of k are in the reciprocal axes of the conventional cell.", "The remaining notes are on the crystal's structure and ground state.", "The gap in r²SCAN+rVV10 is typically 20 to 30% too narrow, by our tests."], "values": {"r²SCAN_gap_without_the_coupling_eV": 1.4, "r²SCAN_gap_with_the_coupling_eV": 1.33, "valence_top_at": "near k = (0, 0, 0.5)", "conduction_bottom_at": "near k = (0.65, −0.32, 0.37)", "valence_spin_splitting_meV": 0, "valence_spin_splitting_coefficient_α_eV_Å": 0, "conduction_spin_splitting_meV": 0, "conduction_spin_splitting_coefficient_α_eV_Å": 0}, "structure": {"cell": {"a": 6.971, "c": 21.363}, "sites": [["Mg", "6c", 0, 0, 0.1707], ["P", "6c", 0, 0, 0.4473], ["Te", "18f", 0.0044, 0.3248, 0.0805]], "relaxed_in": "r²SCAN+rVV10", "starting_structure": "a calculated one from the Alexandria database"}, "ground_state": {"method": "r²SCAN+rVV10", "program": "dft", "energy_above_hull_meV_per_atom": 47, "magnetic_order": "none"}, "notes_on_the_results": {"notes": ["Without the coupling, neither edge is a threefold level that lies clear of the other bands, so no split-off energy is given."]}, "run_times": {"this_property": ["r²SCAN single point, 2 runs (10 atoms): 6 s (50 k-points) and 17 s (162 k-points) on 4 vCPUs (AMD EPYC).", "r²SCAN single point with band energies, 3 runs (10 atoms, 50 k-points): from 15 s (bands at 30 k-points) to 24 s (bands at 59 k-points) on 4 vCPUs (AMD EPYC), summing to 58 s.", "r²SCAN+SOC single point with band energies (10 atoms, 50 k-points, with a search for the band edges over many further k-points): 15 s on 16 vCPUs (AMD EPYC).", "Together these used 9.4 vCPU-minutes."]}}